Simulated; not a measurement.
{"formula": "Ta3SBr6Cl", "space_group": "P3m1", "property": "spin–orbit splittings at the band edges", "method": {"name": "r²SCAN with spin–orbit coupling", "program": "dft", "known_error": "In our tests on 11 semiconductors with no atom heavier than tellurium, r²SCAN's split-off energies were typically 5% under the measured ones (in Carrier and Wei, arXiv:cond-mat/0403409), while its gaps are usually too narrow, and its spin splittings have had only one test against measurement (Sakano et al., arXiv:1205.3005)."}, "notes": ["The bands, and so the gap, were made self-consistent with spin–orbit coupling, with no atom moved.", "Coordinates of k are in the reciprocal axes of the conventional cell."], "caution": "The crystal's structure or ground state is in some doubt; see the notes after the results.", "values": {"r²SCAN_gap_without_the_coupling_eV": 1.02, "r²SCAN_gap_with_the_coupling_eV": 1.02, "valence_top_at": "near k = (0.43, 0.01, 0.04)", "conduction_bottom_at": "near k = (0.42, 0, 0)", "valence_spin_splitting_meV": 11, "valence_spin_splitting_coefficient_α_eV_Å": 0.08, "conduction_spin_splitting_meV": 20, "conduction_spin_splitting_coefficient_α_eV_Å": 0.13}, "structure": {"cell": {"a": 7.02, "c": 6.347}, "sites": [["Ta", "3d", 0.1352, 0.8648, 0], ["S", "1a", 0, 0, 0.273], ["Br", "3d", 0.5021, 0.4979, 0.2278], ["Br", "3d", 0.8299, 0.1701, 0.7319], ["Cl", "1b", "1/3", "2/3", 0.8056]], "relaxed_in": "r²SCAN+rVV10", "starting_structure": "a calculated one, made by putting other elements into a structure from the Materials Project or the Crystallography Open Database and relaxing it with the learned potential PET-OMat"}, "ground_state": {"method": "r²SCAN+rVV10", "program": "dft", "energy_above_hull_meV_per_atom": 9, "magnetic_order": "none"}, "notes_on_the_results": {"notes": ["Without the coupling, neither edge is a threefold level that lies clear of the other bands, so no split-off energy is given.", "Spins at the valence edge: the band's two branches lie 11 meV apart. The edge lies 0.078 Å⁻¹ from M, where time reversal makes them meet, and 2.2 meV higher than the band there. Near M they part by 2αk, with a linear coefficient α of 0.08 eV Å roughly across [0 0 1] and next to nothing along it. The spins turn the opposite way to k as k goes round the point, in Dresselhaus's pattern. Their component along any one axis makes up at most 52% of their squared length, with each direction of k weighted by its splitting squared. The points that are equivalent to it, or nearly, have other axes, and over them all the share is 43%. Rashba's pattern makes up 14% of the spins' squared length, with the same weights.", "Spins at the conduction edge: the band's two branches lie 20 meV apart. The edge lies 0.086 Å⁻¹ from M, where time reversal makes them meet, and 3.7 meV lower than the band there. Near M they part by 2αk, with a linear coefficient α of 0.13 eV Å roughly along [3 2 1] and next to nothing across it. The spins keep mostly to one axis, along [0 1 0]. Their component along it makes up 93% of their squared length, with each direction of k weighted by its splitting squared. The points that are equivalent to it, or nearly, have other axes, and over them all the share is 48%. Rashba's pattern makes up 74% of the spins' squared length, with the same weights.", "The remaining notes are on the crystal's structure and ground state.", "At its size, the gap in r²SCAN+rVV10 is typically 20 to 40% too narrow, by our tests, and can be under half the real one."]}, "run_times": {"this_property": ["r²SCAN single point, 2 runs (11 atoms): 8 s (48 k-points) and 13 s (162 k-points) on 4 vCPUs (Intel Xeon).", "r²SCAN single point with band energies, 2 runs (11 atoms, 48 k-points): 22 s (bands at 56 k-points) and 25 s (bands at 36 k-points) on 4 vCPUs (Intel Xeon).", "r²SCAN+SOC single point with band energies (11 atoms, 48 k-points, with a search for the band edges over many further k-points): 16 s on 16 vCPUs (AMD EPYC).", "Together these used 8.8 vCPU-minutes."]}}